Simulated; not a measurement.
{"formula": "CuBe2", "space_group": "Fd-3m", "property": "phonon-limited electrical resistivity", "method": {"name": "Harmonic phonons and their coupling to the electrons by linear response in r²SCAN, without spin–orbit coupling, and then the Boltzmann equation, whose result our own script scales to the converged plasma energy", "program": "dft", "known_error": "In our tests it gave 0.35 to 1.6 times the measured resistivities of 37 compounds, and typically 0.85 times."}, "notes": ["The mesh of phonons stands for a supercell 13 Å wide. The electrons' smearing of 0.4 eV, with which the phonons were calculated, can hide a weak charge-density wave. For the sums over the Fermi surface, the phonons and their coupling were interpolated onto a much denser mesh.", "The wire is a square one along an edge of the cubic cell, whose walls scatter every electron diffusely. Wires in other directions may differ: in our two tests on cubic metals, they gave up to 7% more in NiAl, and about twice as much in ReO₃.", "In our tests on 20 superconductors, λ in r²SCAN was typically 1.5 times the value inferred from experiment."], "caution": "Some of these results are doubtful; see the notes after them.", "values": {"resistivity_300K_microohm_cm": 4.8, "resistivity_rise_300K_percent_per_K": 0.48, "resistivity_77K_microohm_cm": 0.31, "resistivity_of_8nm_wire_along_best_of_three_axes_300K_microohm_cm": 23, "current_weighted_mean_free_path_300K_nm": 30, "drude_lifetime_300K_fs": 30, "electronic_thermal_conductivity_by_wiedemann_franz_300K_W_per_m_K": 150, "plasma_energy_eV": 5.9, "root_mean_square_fermi_speed_1e6_m_per_s": 0.92, "states_of_both_spins_at_fermi_level_per_eV_per_atom": 0.14, "electron_phonon_coupling_lambda": 0.17, "transport_electron_phonon_coupling": 0.18, "phonon_energy_below_which_half_of_the_transport_coupling_lies_meV": 43, "phonon_energy_below_which_half_of_the_resistivity_at_77K_lies_meV": 18}, "structure": {"origin_choice": 2, "cell": {"a": 5.962}, "sites": [["Cu", "8a", 0.125, 0.125, 0.125], ["Be", "16d", 0.5, 0.5, 0.5]], "relaxed_in": "r²SCAN", "starting_structure": "a calculated one from the Materials Project"}, "ground_state": {"method": "r²SCAN", "program": "dft", "energy_above_hull_meV_per_atom": 0, "magnetic_order": "none"}, "notes_on_the_results": {"notes": ["In μΩ cm, the resistivity is 1207 times the transport coupling, λ_tr, over the square of the plasma energy in eV, times 0.77 for how fully 300 K excites the phonons, and times 0.97 for the rest: the current favours the states that scatter least, and the bands change within kT of the Fermi level. The rise with temperature and the value at 77 K are by Ziman's formula, which at 77 K lay 10 to 80% above the full Boltzmann equation in our tests.", "The mean free path isn't scaled to the converged plasma energy, and its convergence with the mesh for the Fermi surface wasn't checked. With an eighth of the points on the mesh for the Fermi surface, the resistivity comes out within 1%, and the wire's differs by under 1%. The full mesh's density of states is within 3% of the converged one. The phonons' own mesh wasn't refined. The phonons were calculated directly at none of the wavevectors that would double the primitive cell, so an instability there could be missed."]}, "run_times": {"this_property": ["r²SCAN single point, 2 runs (6 atoms): 3 s (6×6×6 k-mesh) and 3 s (12×12×12 k-mesh) on 4 vCPUs (AMD EPYC 9R45).", "r²SCAN relaxation (6 atoms, 9×9×9 k-mesh, 2 steps): 3 s on 4 vCPUs (Intel Xeon 6975P-C).", "r²SCAN DFPT electron–phonon coupling with its ground state, Boltzmann resistivity and Eliashberg equations (6 atoms, 9×9×9 k-mesh, 3×3×3 q-mesh, 24×24×24 fine k- and q-mesh): 7.2 min on 16 vCPUs (AMD EPYC).", "Together these used 1.9 vCPU-hours."]}}